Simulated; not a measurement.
{"formula": "Ti11Ni4Zn9", "space_group": "Cmmm", "property": "Bader charges", "method": {"name": "r²SCAN, with Bader's analysis of the density", "program": "our DFT code", "known_error": "In our tests on over 100 crystals, our DFT code's and VASP's mean charges of an element differed by 0.01 e in the median, and by about 0.3 e at most, in perchlorates, where our DFT code's match a calculation with all the electrons."}, "notes": ["Sites are numbered by element in the order of the structure's list, and are given only where an element's atoms differ by 0.05 e or more.", "A Bader charge is not an oxidation state: in a salt it's usually smaller, and in an alloy it also counts how the atoms share the space.", "Our own script averages the atoms' charges, and gives any maximum of the density on a bond between two like atoms of a non-metal or metalloid to those atoms.", "Electrons between the atoms, as in an electride, count as an atom's unless the density has a maximum there.", "The remaining notes are on the crystal's structure and ground state.", "r²SCAN can give a metal moments that are too large, or that the real one lacks, and can choose the wrong order."], "caution": "The crystal's structure or ground state is in some doubt; see the notes after the results.", "structure": {"cell": {"a": 12.602, "b": 18.857, "c": 2.955}, "sites": [["Ti", "2a", 0, 0, 0], ["Ti", "4g", 0.3051, 0, 0], ["Ti", "4i", 0, 0.1575, 0], ["Ti", "4i", 0, 0.3703, 0], ["Ti", "8p", 0.2359, 0.1754, 0], ["Ni", "8q", 0.1509, 0.3994, 0.5], ["Zn", "2c", 0.5, 0, 0.5], ["Zn", "8q", 0.1025, 0.264, 0.5], ["Zn", "8q", 0.1468, 0.0703, 0.5]], "relaxed_in": "r²SCAN", "starting_structure": "a calculated one from the Alexandria database"}, "values": {"mean_charges_e": {"Ti": 1.18, "Ni": -1.36, "Zn": -0.84}, "charges_of_unlike_sites_e": {"Ti1": 1.05, "Ti2": 1.35, "Ti3": 1.0, "Ti4": 1.36, "Ti5": 1.12, "Zn1": -0.38, "Zn2": -0.9, "Zn3": -0.89}, "mean_basin_volumes_Å3": {"Ti": 11.5, "Ni": 16.3, "Zn": 17.8}}, "ground_state": {"method": "r²SCAN", "program": "our DFT code", "energy_above_hull_meV_per_atom": 3, "magnetic_order": "ferromagnetic", "kind_of_order_is_decided_in_this_method": false}, "notes_on_the_results": {"notes": ["The remaining notes are on the crystal's structure and ground state.", "The magnetic order is undecided, since the lowest states are too close to rank with confidence."]}, "run_times": {"this_property": ["Our DFT code, r²SCAN single point with Bader charges (24 atoms, 288 k-points, spin-polarised): 2.9 min on 16 vCPUs (Intel Xeon)."]}}